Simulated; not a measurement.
{"formula": "Cd2TeS", "space_group": "P-4m2", "property": "refractive index and optical absorption", "method": {"name": "r²SCAN+rVV10 by independent particles, moved to HSE06's gap, without excitons, local fields, phonons or spin–orbit coupling", "program": "dft", "known_error": "In our tests on 54 crystals with direct gaps over 1.2 eV, it missed the refractive index measured below the gap by 3% on average, while Abbe numbers were about a quarter too high, and absorption near the edge was often only half the measured."}, "notes": ["If p, d or f levels of Te form a band edge, spin–orbit coupling mixes them, which can shrink the spread between polarisations.", "The onsets share the error of HSE06's gap. In our tests on 150 semiconductors to which it gave 1 to 4 eV, HSE06 missed the measured gap by 0.3 eV on average, and was up to about 1 eV too narrow in ionic ones.", "The remaining notes are on the crystal's structure and ground state.", "Without spin–orbit coupling, a narrow gap in r²SCAN+rVV10 of a compound of Sb, Te, Hg or Tl can be too wide as well as too narrow.", "With spin–orbit coupling a gap in r²SCAN+rVV10 is usually too narrow, so it needn't be nearer the real one than the gap without."], "caution": "Some of these results are doubtful; see the notes after them.", "values": {"refractive_index_at_long_wavelengths": 2.53, "electronic_permittivity": 6.4, "refractive_index_at_589_nm": 2.7, "refractive_index_at_589_nm_by_polarisation": {"across c": 2.67, "along c": 2.77}, "birefringence_at_long_wavelengths": 0.014, "birefringence_at_589_nm": 0.105, "abbe_number": null, "onset_of_direct_absorption_at_1_per_μm_eV": 1.43, "onset_above_band_gap_eV": 0.05, "onset_of_direct_absorption_at_10_per_μm_eV": 3.08, "direct_absorption_at_589_nm_per_μm": 5.1, "efficiency_of_an_ideal_solar_cell_0.5_μm_thick_by_direct_absorption_percent": 30.7}, "structure": {"cell": {"a": 4.388, "c": 6.136}, "sites": [["Cd", "2g", 0, 0.5, 0.2806], ["Te", "1a", 0, 0, 0], ["S", "1c", 0.5, 0.5, 0.5]], "relaxed_in": "r²SCAN+rVV10", "starting_structure": "a calculated one from the Open Quantum Materials Database"}, "ground_state": {"method": "r²SCAN+rVV10", "program": "dft", "energy_above_hull_meV_per_atom": 39, "magnetic_order": "none"}, "notes_on_the_results": {"notes": ["Every transition is moved up by 0.47 eV, which makes the least direct gap 1.38 eV, as in HSE06. That is also its band gap.", "The transition across r²SCAN+rVV10's least direct gap, at Γ, is allowed: its Kane energy 2|p|²/m is 4.43 eV, as a mean over polarisations (6.6 across c and 0.00 along c). That is summed over the 2 transitions within about 0.03 eV of the lowest.", "Some polarisation reaches 1 per μm at 1.40 eV, and at 1.62 eV all of them do, a spread of 0.21 eV. By axis, it is first reached at 1.40 eV across c and 1.62 eV along c.", "Up to 8 eV, the mean ε₂, smoothed, has peaks of 10 at 6.2 eV and 7.9 at 7.2 eV.", "Light of 589 nm lies above the direct gap, so the index there is the real part of a complex one, which we haven't tested and which can change fast with the wavelength. The mean index rises by 0.0107 from 656 to 486 nm, for an Abbe number of 159.3, which doesn't count, since the crystal absorbs at or near those wavelengths.", "Sunlight (AM1.5G) offers 33.7 mA/cm² above the band gap of 1.38 eV, of which a film 500 nm thick on a mirror, with no reflection at its front, absorbs 30.9. With only the radiative loss of a perfect absorber with that gap, a film's efficiency would be 30.7%.", "Spin–orbit coupling, which is left out, narrows the least direct gap by 0.23 eV, and may move the onsets by as much. The absorption at 589 nm could then be much stronger.", "The remaining notes are on the crystal's structure and ground state.", "Another structure of this formula, one from Alexandria in space group I-42d, lies 19 meV per atom below the crystal."]}, "run_times": {"this_property": ["HSE06 single point with band energies (4 atoms, 108 k-points, bands at 1 k-point): 10 s on 16 vCPUs (AMD EPYC).", "r²SCAN+rVV10 single point with independent-particle optics, 2 runs (4 atoms, 256 k-points): 12 s (1 k-point for the optics, 8 empty bands) and 73 s (22 empty bands) on 4 vCPUs.", "Together these used 8.3 vCPU-minutes."]}}